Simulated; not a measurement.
{"formula": "LaAs2", "space_group": "Cc", "property": "band gap", "method": {"name": "HSE06, without phonons or spin–orbit coupling, but for the values that name the coupling", "program": "dft", "known_error": "In our tests on 150 semiconductors to which it gave 1 to 4 eV, HSE06 missed the measured gap by 0.3 eV on average, and was up to about 1 eV too narrow in ionic ones."}, "notes": ["Coordinates of k are in the reciprocal axes of the conventional cell."], "structure": {"cell": {"a": 12.98, "b": 14.556, "c": 9.154, "beta": 134.81}, "sites": [["La", "4a", 0, 0.0404, 0], ["La", "4a", 0.1048, 0.4584, 0.304], ["La", "4a", 0.1834, 0.2218, 0.6023], ["La", "4a", 0.3898, 0.1974, 0.2068], ["As", "4a", 0.0804, 0.1285, 0.7864], ["As", "4a", 0.2029, 0.3772, 0.0967], ["As", "4a", 0.2926, 0.1274, 0.4275], ["As", "4a", 0.3136, 0.0256, 0.6752], ["As", "4a", 0.3201, 0.3735, 0.9687], ["As", "4a", 0.3947, 0.3725, 0.6937], ["As", "4a", 0.4791, 0.1188, 0.9879], ["As", "4a", 0.4858, 0.2477, 0.6289]], "relaxed_in": "r²SCAN", "starting_structure": "a measured one from the Crystallography Open Database"}, "values": {"band_gap_eV": 1.05, "gap_type": "indirect", "valence_top_at": "Γ", "conduction_bottom_at": "zone-boundary point k = (0, 1, 0)", "least_direct_gap_eV": 1.34, "least_direct_gap_at": "zone-boundary point k = (0, 1, 0)", "band_gap_with_spin_orbit_eV": 1.04}, "ground_state": {"method": "r²SCAN", "program": "dft", "energy_above_hull_meV_per_atom": 0, "band_gap_eV": 0.8, "magnetic_order": "none"}, "notes_on_the_results": {"notes": ["The gap with spin–orbit coupling is HSE06's, less the 0.01 eV that the coupling takes from the gap in r²SCAN on this structure."]}, "run_times": {"this_property": ["HSE06 single point with band energies (24 atoms, 3×3×3 k-mesh, bands at 3 k-points): 9.2 min on 32 vCPUs (AMD EPYC).", "r²SCAN+SOC single point with band energies (24 atoms, 3×3×3 k-mesh, with a search for the band edges): 46 min on 16 vCPUs (Intel Xeon).", "Together these used 17 vCPU-hours.", "Of these, the runs added for a study of the band edges with spin–orbit coupling used 12 vCPU-hours."]}}